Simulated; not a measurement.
{"formula": "Sc4NiPt2", "space_group": "R-3m", "property": "orbital make-up of the electronic states", "method": {"name": "r²SCAN, with Löwdin's projections of the states", "program": "our DFT code", "known_error": "In our tests on 61 crystals, our DFT code and VASP agreed within 0.05 eV on a centre and 1 point on a share nine times in ten, but another choice of orbitals often changes a share by 10 to 60% of itself, and typically moves a centre by 0.1 eV, or by 0.3 for an early metal's d and 0.7 for a metal's p."}, "notes": ["Our DFT code projects the states on free atoms' orbitals, made orthogonal by Löwdin's method, and our own script averages over energy, so counts and shares are approximate.", "A shell's centre is the mean energy of the middle 80% of its filled states, over all its element's atoms, and its marks are the means around their 10% and 90% points. Its count includes its share of the bonds, so a formally empty shell has one too.", "Energies are from the Fermi level, and states are counted down to −12 eV, or −17 for Sc 3d. A shell may have gaps between its marks, so its centre is a mean and needn't be a level. Weight in a distant band can pull a mark far out, and the centre too.", "Densities of states are of both spins, and are converged to about 5%, except beside narrow peaks and in dips. Those at the Fermi level are averaged over about 0.1 eV, so beside a steep edge they take in its tail.", "The rest of the states lies in shells that aren't named, such as most elements' outer s, or in no orbital, as between the atoms. Most metals' empty p shells aren't projected on, so their neighbours' counts and shares take in part of that weight.", "The d shell of Sc is wide enough to take in part of the neighbours' states, so its weight in the filled states and at the Fermi level can be too high.", "These states are calculated without spin–orbit coupling, which would split Pt 5d."], "structure": {"cell": {"a": 4.554, "c": 22.183}, "sites": [["Sc", "6c", 0, 0, 0.1256], ["Sc", "6c", 0, 0, 0.3762], ["Ni", "3a", 0, 0, 0], ["Pt", "6c", 0, 0, 0.2517]], "relaxed_in": "r²SCAN", "starting_structure": "a calculated one from the Alexandria database"}, "values": {"filled_shells": {"Sc 3d": {"electrons_per_atom": 1.8, "centre_eV": -2.45, "lower_mark_eV": -4.7, "upper_mark_eV": -0.4}, "Ni 3d": {"electrons_per_atom": 8.9, "centre_eV": -2.03, "lower_mark_eV": -2.9, "upper_mark_eV": -1.6}, "Pt 5d": {"electrons_per_atom": 8.9, "centre_eV": -4.25, "lower_mark_eV": -4.7, "upper_mark_eV": -3.5}}, "states_at_the_fermi_level_per_eV_per_atom": 0.56, "mean_states_per_eV_per_atom_in_ranges_from_the_fermi_level": {"−1.5 to 0 eV": 0.49, "−0.3 to 0 eV": 0.49, "0 to 0.3 eV": 0.71, "0 to 1.5 eV": 1.14}, "shares_at_the_fermi_level_percent": {"Sc 3d": 53, "Ni 3d": 14, "Pt 5d": 5, "the rest": 28}, "states_at_the_fermi_level_per_eV_per_atom_of_its_element": {"Sc 3d": 0.52, "Ni 3d": 0.55, "Pt 5d": 0.099}}, "ground_state": {"method": "r²SCAN", "program": "our DFT code", "energy_above_hull_meV_per_atom": 9, "magnetic_order": "none"}, "notes_on_the_results": {"notes": ["Within 1.5 eV of the Fermi level the density of states, per eV and atom and averaged over about 0.1 eV, is highest (1.50) at +1.15 eV. Within 1.5 eV of the Fermi level it is lowest (0.31) at −1.20 eV."]}, "run_times": {"this_property": ["Our DFT code, r²SCAN single point with density of states (7 atoms, 9×9×9 k-mesh, 17×17×17 k-mesh for the density of states): 23 s on 16 vCPUs (AMD EPYC)."]}}